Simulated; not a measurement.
{"formula": "Y4ZrCu5", "space_group": "P4/mmm", "property": "Bader charges", "method": {"name": "r²SCAN, with Bader's analysis of the density", "program": "our DFT code", "known_error": "In our tests on over 100 crystals, our DFT code's and VASP's mean charges of an element differed by 0.01 e in the median, and by about 0.3 e at most, in perchlorates, where our DFT code's match a calculation with all the electrons."}, "notes": ["Sites are numbered by element in the order of the structure's list, and are given only where an element's atoms differ by 0.05 e or more.", "A Bader charge is not an oxidation state: in a salt it's usually smaller, and in an alloy it also counts how the atoms share the space.", "Our own script averages the atoms' charges, and gives any maximum of the density on a bond between two like atoms of a non-metal or metalloid to those atoms.", "Electrons between the atoms, as in an electride, count as an atom's unless the density has a maximum there."], "caution": "The crystal's structure or ground state is in some doubt; see the notes after the results.", "values": {"mean_charges_e": {"Y": 1.5, "Zr": 1.3, "Cu": -1.46}, "charges_of_unlike_sites_e": {"Cu1": -1.5, "Cu2": -1.36, "Cu3": -1.53}, "mean_basin_volumes_Å3": {"Y": 16.7, "Zr": 16.1, "Cu": 23.5}}, "structure": {"cell": {"a": 3.417, "c": 17.169}, "sites": [["Y", "2g", 0, 0, 0.1941], ["Y", "2g", 0, 0, 0.398], ["Zr", "1a", 0, 0, 0], ["Cu", "1d", 0.5, 0.5, 0.5], ["Cu", "2h", 0.5, 0.5, 0.0828], ["Cu", "2h", 0.5, 0.5, 0.2964]], "relaxed_in": "r²SCAN", "starting_structure": "a calculated one from the Alexandria database"}, "ground_state": {"method": "r²SCAN", "program": "our DFT code", "energy_above_hull_meV_per_atom": 39, "magnetic_order": "ferromagnetic", "kind_of_order_is_decided_in_this_method": false}, "notes_on_the_results": {"notes": ["The remaining notes are on the crystal's structure and ground state.", "The magnetic order is undecided, since the lowest states are too close to rank with confidence. DFT often gives a metal weak moments that the real one lacks, so this one's may not be real."]}, "run_times": {"this_property": ["Our DFT code, r²SCAN single point with Bader charges (10 atoms, 400 k-points, spin-polarised): 98 s on 4 vCPUs (AMD EPYC)."]}}